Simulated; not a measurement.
{"formula": "Cu2ZnO4", "space_group": "R3m", "property": "lattice thermal conductivity", "of": {"temperature_K": 300}, "method": {"name": "the phonons' Boltzmann equation with three-phonon, four-phonon and isotope scattering but none by electrons or spins, and wave-like tunnelling between branches, on forces from r²SCAN", "program": "The DFT code, phono3py 4.13 and FourPhonon 1.3, with our own scripts for the force constants", "known_error": "In our test on six metals, against the lattice's part in published calculations that have the electrons' scattering, three came within 15% and three were about 2 to 4 times too high, and four carbides and nitrides that we checked for their high values were 4 to 9 times too high."}, "notes": ["The conductivity is a mean over directions, for the perfect lattice as it is at 0 K, whether or not that survives to this temperature.", "The force constants were fitted to the forces in 50 randomly displaced supercells, without the long-range forces of Born charges, which need a gap.", "The forces are those of the antiferromagnetic state that was calculated, at 0 K. Heat that the spins carry is left out, and so is their scattering of phonons. That scattering would lower the lattice's part, above all where the spins are disordered.", "In r²SCAN the crystal has no gap, or one of under 0.1 eV. Heat that electrons carry, which is most of a good metal's, is left out, and so is their scattering of phonons. In our test, InAs, InSb and black phosphorus, whose calculated gaps are under 0.1 eV, came within 13% of their measured conductivities. Cu, TiC and θ-TaN came within 15% of the lattice's part in published calculations that have that scattering, but W was 4 times as high. Al was about 2 to 3.5 times as high as published even without it. TiN, HfN, TaC and NbC, which were checked for their high values, were 4 to 9 times as high as published lattice parts.", "The strongest bonds set the cubic forces' share, which says little of a loosely held atom.", "The carriers' medians are weighted by the heat that each mode carries, and that of the free path needn't be the product of the other two. These medians follow whichever modes still carry the heat, so more scattering can raise them.", "Branches are counted from the lowest at each wavevector.", "The phonons' mesh has 729 wavevectors, and a listed mode's share of the heat is that of all its equivalent wavevectors together. The modes nearest Γ also stand for the longer waves that the mesh misses, so their shares, and those of the lowest frequencies, depend on the mesh.", "Tunnelling between branches is in the conductivity, and is left out of the shares of the heat and of the medians.", "The crystal is taken as perfectly ordered, and any mixing of its elements on one kind of site, as in a solid solution, would usually lower the conductivity, and greatly if their masses differ widely.", "An element's sites are numbered in the order in which the structure lists them.", "The heat capacity and the diffusivity too are the vibrations' alone.", "The supercells' electrons are smeared by 0.2 eV, which weakens any anomaly that comes from the Fermi surface.", "Wavevectors q are in the reciprocal axes of the conventional cell.", "The remaining notes are on the crystal's structure and ground state.", "Without a U, r²SCAN can turn an insulating oxide or halide with moments into a metal.", "r²SCAN can give a metal moments that are too large, or that the real one lacks, and can choose the wrong order."], "caution": "Some of these results are doubtful; see the notes after them.", "structure": {"cell": {"a": 5.829, "c": 14.469}, "sites": [["Cu", "3a", 0, 0, 0], ["Cu", "9b", 0.1672, 0.8328, 0.2093], ["Zn", "3a", 0, 0, 0.3772], ["Zn", "3a", 0, 0, 0.7535], ["O", "3a", 0, 0, 0.136], ["O", "3a", 0, 0, 0.6165], ["O", "9b", 0.1544, 0.8456, 0.4664], ["O", "9b", 0.1773, 0.8227, 0.9539]], "relaxed_in": "r²SCAN", "starting_structure": "a calculated one from the Materials Project"}, "values": {"conductivity_W_per_m_K": 17, "conductivity_by_axis_W_per_m_K": {"a": 18, "b": 18, "c": 16}, "isotopically_pure_conductivity_W_per_m_K": 17, "conductivity_in_100_nm_grains_W_per_m_K": 8.4, "conductivity_by_axis_within_one_100_nm_grain_W_per_m_K": {"a": 8.7, "b": 8.7, "c": 7.9}, "frequency_below_which_heat_is_carried_in_100_nm_grains_cm-1": {"50%": 89, "90%": 226}, "percent_of_heat_by_the_lowest_three_branches_in_100_nm_grains": 74, "lattice_thermal_diffusivity_mm2_per_s": 5.3, "isochoric_heat_capacity_MJ_per_m3_K": 3.25, "heat_carriers": {"median_free_path_nm": 110, "median_speed_km_per_s": 3.2, "median_lifetime_ps": 28, "percent_of_heat_capacity_that_carries_half_the_heat": 0.66}, "frequency_below_which_heat_is_carried_cm-1": {"50%": 64, "90%": 169}, "percent_of_heat_by_frequency_cm-1": {"0 to 25": 10, "25 to 50": 28, "50 to 75": 24, "75 to 100": 15, "100 to 125": 9, "125 to 150": 2, "150 to 175": 1, "175 to 200": 2, "200 to 225": 2, "over 225": 5}, "percent_of_heat_by_branch": {"1": 26, "2": 37, "3": 24, "4": 1, "5": 1, "6": 0, "7 to 42": 11}, "modes_that_carry_the_most_heat": [{"branch": 3, "at": "q = (1/9, 0, 0)", "equivalent_wavevectors": 6, "frequency_cm-1": 49, "speed_km_per_s": 6.6, "lifetime_ps": 67, "percent_of_heat": 7.1}, {"branch": 2, "at": "q = (1/9, 0, 0)", "equivalent_wavevectors": 6, "frequency_cm-1": 24, "speed_km_per_s": 3.4, "lifetime_ps": 200, "percent_of_heat": 5.4}, {"branch": 2, "at": "q = (0, 1/9, 1/3)", "equivalent_wavevectors": 6, "frequency_cm-1": 37, "speed_km_per_s": 3.6, "lifetime_ps": 120, "percent_of_heat": 3.4}, {"branch": 2, "at": "q = (1/9, 0, 1/3)", "equivalent_wavevectors": 6, "frequency_cm-1": 37, "speed_km_per_s": 3.5, "lifetime_ps": 110, "percent_of_heat": 3.2}, {"branch": 1, "at": "q = (1/9, 0, 0)", "equivalent_wavevectors": 6, "frequency_cm-1": 20, "speed_km_per_s": 2.9, "lifetime_ps": 140, "percent_of_heat": 2.9}, {"branch": 1, "at": "q = (0, 1/9, 1/3)", "equivalent_wavevectors": 6, "frequency_cm-1": 36, "speed_km_per_s": 3.4, "lifetime_ps": 110, "percent_of_heat": 2.8}, {"branch": 3, "at": "q = (0, 0, 1/3)", "equivalent_wavevectors": 2, "frequency_cm-1": 52, "speed_km_per_s": 6.7, "lifetime_ps": 61, "percent_of_heat": 2.6}, {"branch": 3, "at": "q = (0, 1/9, 1/3)", "equivalent_wavevectors": 6, "frequency_cm-1": 65, "speed_km_per_s": 6.0, "lifetime_ps": 30, "percent_of_heat": 2.5}], "heat_capacity_weighted_anharmonic_linewidth_percent_of_frequency": 1.4, "cubic_forces_at_classical_thermal_displacements_percent_of_harmonic": 19, "four_phonon_percent_of_heat_carrying_phonons_scattering": 5, "tunnelling_percent_of_conductivity": 2}, "ground_state": {"method": "r²SCAN", "program": "dft", "energy_above_hull_meV_per_atom": 85, "magnetic_order": "antiferromagnetic"}, "notes_on_the_results": {"notes": ["Its phonons live so long that scattering by electrons, which is left out, may well dominate. So the conductivity may be several times too high, and fall too fast with temperature.", "The conductivity would be 5% higher without four-phonon scattering, and unchanged in the relaxation-time approximation.", "Our own correction for the longest sound waves, which phono3py's mesh samples poorly, gives 15% of the conductivity.", "The grains' walls are taken to scatter every phonon. The conductivity in grains includes 0.41 W/(m K) of tunnelling, which was calculated again with the walls' scattering added to the modes' widths. The values by axis within one grain include tunnelling.", "By the fitted force constants, the lowest optical mode at Γ is 143 cm⁻¹, with 54% of its kinetic energy on Zn (54% on Zn1), 34% on Cu (33% on Cu2) and 11% on O; and the lowest mode of the waves that double the cell, at q = (0, 0, 3/2), is 76 cm⁻¹, moving the atoms mostly perpendicular to c, with 62% of its kinetic energy on Cu (52% on Cu2 and 11% on Cu1), 26% on O and 12% on Zn (12% on Zn2). A mode can be low because its atoms are heavy, so these shares needn't show which atom is held most loosely.", "A separate calculation of its harmonic spectrum, by frozen waves, found no imaginary mode at its own wavevectors.", "The remaining notes are on the crystal's structure and ground state.", "The crystal lies 85 meV per atom above another structure of this formula, one from the Materials Project in space group Fd-3m."]}, "run_times": {"this_property": ["Drawing of randomly displaced supercells: 2 s on 4 vCPUs (AMD EPYC).", "r²SCAN single point, 54 runs (spin-polarised): from 90 s (84 atoms, 3×3×3 k-mesh) to 13 min (140 atoms, 18 k-points) on 16 vCPUs, summing to 5.1 h.", "phono3py and FourPhonon, phonon Boltzmann transport with three-phonon scattering and randomly sampled four-phonon processes, after a fit of force constants to given forces (14 atoms, 729 three-phonon q-points): 6.6 min on 16 vCPUs (AMD EPYC).", "Together these used 84 vCPU-hours."]}}